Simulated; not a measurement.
{"formula": "Cs4AgAu3", "space_group": "Pmm2", "property": "orbital make-up of the electronic states", "method": {"name": "r²SCAN, with Löwdin's projections of the states", "program": "our DFT code", "known_error": "In our tests on 61 crystals, our DFT code and VASP agreed within 0.05 eV on a centre and 1 point on a share nine times in ten, but another choice of orbitals often changes a share by 10 to 60% of itself, and typically moves a centre by 0.1 eV, or by 0.3 for an early metal's d and 0.7 for a metal's p."}, "notes": ["Our DFT code projects the states on free atoms' orbitals, made orthogonal by Löwdin's method, and our own script averages over energy, so counts and shares are approximate.", "A shell's centre is the mean energy of the middle 80% of its filled states, over all its element's atoms, and its marks are the means around their 10% and 90% points. Its count includes its share of the bonds, so a formally empty shell has one too.", "Energies are from the Fermi level, and states are counted down to −12 eV, or −17 for Cs 5p. A shell may have gaps between its marks, so its centre is a mean and needn't be a level. Weight in a distant band can pull a mark far out, and the centre too.", "Densities of states are of both spins, and are converged to about 5%, except beside narrow peaks and in dips. Those at the Fermi level are averaged over about 0.1 eV, so beside a steep edge they take in its tail.", "The empty d shell of Cs isn't projected on, though those of Ca, Sr and Ba are. So the other atoms' figures take in part of that weight, and can read up to about a fifth higher than they would beside one of those three.", "These states are calculated without spin–orbit coupling, which would split Au 5d and Cs 5p."], "caution": "Some of these results are doubtful; see the notes after them.", "structure": {"cell": {"a": 5.016, "b": 5.118, "c": 12.789}, "sites": [["Cs", "1a", 0, 0, 0], ["Cs", "1b", 0, 0.5, 0.4869], ["Cs", "1c", 0.5, 0, 0.2764], ["Cs", "1d", 0.5, 0.5, 0.7791], ["Ag", "1a", 0, 0, 0.6842], ["Au", "1b", 0, 0.5, 0.1968], ["Au", "1c", 0.5, 0, 0.5785], ["Au", "1d", 0.5, 0.5, 0.0776]], "relaxed_in": "r²SCAN", "starting_structure": "a calculated one from the Alexandria database"}, "values": {"filled_shells": {"Cs 5p": {"electrons_per_atom": 6.0, "centre_eV": -10.16, "lower_mark_eV": -10.4, "upper_mark_eV": -9.9}, "Ag 4d": {"electrons_per_atom": 9.9, "centre_eV": -4.3, "lower_mark_eV": -4.9, "upper_mark_eV": -3.4}, "Au 5d": {"electrons_per_atom": 9.9, "centre_eV": -3.68, "lower_mark_eV": -4.5, "upper_mark_eV": -3.0}}, "states_at_the_fermi_level_per_eV_per_atom": 0.045, "mean_states_per_eV_per_atom_in_ranges_from_the_fermi_level": {"−1.5 to 0 eV": 0.28, "−0.3 to 0 eV": 0.064, "0 to 0.3 eV": 0.081, "0 to 1.5 eV": 0.4}, "shares_at_the_fermi_level_percent": {"Au 5d": 1, "the rest": 99}, "states_at_the_fermi_level_per_eV_per_atom_of_its_element": {"Ag 4d": 0.001, "Au 5d": 0.001}}, "ground_state": {"method": "r²SCAN", "program": "our DFT code", "energy_above_hull_meV_per_atom": 18, "magnetic_order": "none"}, "notes_on_the_results": {"notes": ["Within 1.5 eV of the Fermi level the density of states, per eV and atom and averaged over about 0.1 eV, is highest (0.86) at the upper end of that range. Within 1.5 eV of the Fermi level it is lowest (0.031) at −0.05 eV.", "The rest of the states lies in shells that aren't named, such as most elements' outer s, or in no orbital, as between the atoms. At the Fermi level it is so large that the named shells are a poor description. Most metals' empty p shells aren't projected on, so their neighbours' counts and shares take in part of that weight.", "The remaining notes are on the crystal's structure and ground state.", "The ground state's bands, in r²SCAN, touch or overlap only slightly, and that functional can close a real gap."]}, "run_times": {"this_property": ["Our DFT code, r²SCAN single point with density of states (8 atoms, 147 k-points, 1,014-point k-mesh for the density of states): 78 s on 16 vCPUs (Intel Xeon)."]}}